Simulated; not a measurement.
{"formula": "InN", "space_group": "P6_3mc", "property": "the optical frequencies, with the atoms that move in each", "method": {"name": "lattice dynamics at Γ, starting from the crystal as relaxed in PBE0", "program": "our DFT code", "run_in": "PBE0", "as_run": ["Our DFT code calculated the vibrations at Γ by perturbation theory in PBE0, for the relaxed crystal."], "in_general": "The harmonic frequencies at the zone centre of the primitive cell are calculated in the ground state's own method and magnetic order, for a metal or an insulator. They leave out the longitudinal shift, anharmonicity and the rest of the zone, so they can't show that a crystal is stable. Against 15 or more crystals' measurements, r²SCAN's and HSE06's highest frequency was typically 2 or 3% off, more if soft. Our DFT code gives the force constants, or VASP the forces on displaced atoms, from which our own scripts take them. The scripts impose the crystal's symmetry and the acoustic sum rule, and find the modes."}, "notes": ["Our DFT code calculated the vibrations at Γ by perturbation theory in PBE0, for the relaxed crystal."], "values": {"lowest_optical_vibration_at_Γ_in_cm⁻¹": 91, "highest_vibration_at_Γ_without_the_longitudinal_shift_in_cm⁻¹": 592}, "structure": {"cell": {"a": 3.536, "c": 5.7}, "sites": [["In", "2b", "1/3", "2/3", 0], ["N", "2b", "1/3", "2/3", 0.3796]], "relaxed_in": "PBE0", "starting_structure": "a measured one from the Crystallography Open Database"}, "notes_on_the_results": {"notes": ["Optical vibrations at Γ in cm⁻¹, each with the element that has the largest share of its kinetic energy: 91 (×2, 92% In), 229 (100% In), 448 (89% N), 477 (×2, 89% N), 493 (×2, 92% N), 592 (100% N). In a polar crystal these are the transverse frequencies.", "Each element's frequency in cm⁻¹, if one of its atoms moved in every primitive cell, all in step, with the other atoms held, as a root mean square over sites and directions: In 173 and N 480. That leaves out the forces between an atom and its own copies, the nearest 3.5 Å away, so an atom that moved alone could be far faster. The root mean square of all the frequencies at Γ, with the three acoustic ones as zero, is 361 cm⁻¹."]}, "run_times": {"this_calculation": ["Our DFT code, PBE0 DFPT Γ-point phonons with their ground state (4 atoms, 847 k-points): 5.7 min on 32 vCPUs (Intel Xeon)."]}}